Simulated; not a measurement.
{"material": "amorphous Hf₅₈Si₂₇Al₁₅ oxide", "nominal_atomic_percent": {"Al": 5.13, "Hf": 19.83, "O": 65.81, "Si": 9.23}, "how_its_cells_were_made": "The learned potential PET-MAD-S 1.6 cooled 6 melts of about 100 atoms (starting temperature 4300 to 4500 K) at 96 to 98 K/ps, with its pressure corrected to DFT's, to 45% of their starting temperature, and then to 300 K in a few ps. VASP, in r²SCAN+rVV10 without spin, then relaxed each glass's atoms and volume at 0 K. Springs kept the hot anions from pairing. So fast a quench leaves more disorder than a real glass has, and the composition may really crystallise or unmix.", "cell": "Number 3 of 6. One cell's values scatter about the glass's.", "atoms_in_the_cell": {"Al": 6, "Hf": 20, "O": 67, "Si": 9}, "structure": {"method": "A learned potential's quench, last relaxed in r²SCAN+rVV10 by our DFT code.", "cubic_cell_side_angstrom": 10.934, "positions_angstrom": {"Al": [[0.47, 2.4, 8.97], [10.82, 9.9, 4.08], [3.12, 10.05, 7.99], [10.14, 4.36, 5.96], [0.73, 8.59, 6.62], [6.06, 6.04, 6.19]], "Hf": [[9.7, 1.37, 6.45], [3.14, 0.4, 10.93], [8.33, 8.3, 5.94], [4.75, 0.52, 5.09], [1.51, 4.54, 2.69], [9.34, 9.86, 1.25], [2.92, 3.5, 10.23], [1.4, 2.1, 4.71], [0.19, 2.14, 1.0], [7.95, 2.15, 1.79], [6.47, 8.27, 3.41], [0.72, 5.83, 8.78], [0.46, 9.33, 9.43], [7.77, 6.52, 8.71], [2.3, 5.81, 5.78], [8.78, 4.23, 10.72], [4.1, 8.44, 5.49], [8.22, 5.4, 3.32], [0.37, 7.7, 1.54], [6.95, 3.25, 5.29]], "O": [[7.24, 4.57, 9.19], [1.18, 7.51, 10.28], [9.57, 3.37, 1.58], [8.78, 10.52, 7.08], [8.19, 7.32, 4.12], [5.25, 2.4, 4.91], [7.59, 3.42, 3.32], [3.45, 10.4, 6.21], [0.3, 5.78, 1.81], [4.5, 4.18, 9.16], [7.9, 8.48, 8.03], [4.03, 8.5, 7.64], [7.56, 8.9, 1.66], [1.62, 1.65, 10.1], [3.46, 5.14, 2.16], [4.43, 7.53, 3.44], [7.99, 6.39, 6.69], [10.33, 8.82, 5.49], [5.89, 0.35, 6.72], [2.45, 9.83, 9.72], [9.41, 0.9, 0.88], [4.29, 0.29, 8.83], [2.73, 6.25, 7.92], [2.04, 6.43, 3.73], [8.76, 3.32, 6.49], [2.08, 7.87, 5.79], [1.71, 3.5, 0.99], [7.29, 2.97, 0.24], [4.22, 6.25, 5.8], [1.58, 9.73, 3.42], [0.41, 5.47, 6.75], [1.65, 0.74, 1.57], [2.67, 7.48, 1.39], [10.32, 3.05, 10.18], [10.54, 1.18, 8.18], [1.45, 3.82, 8.67], [6.02, 4.27, 6.92], [5.05, 9.75, 4.17], [0.15, 0.5, 5.14], [4.0, 7.35, 9.97], [6.18, 2.23, 8.52], [0.32, 9.6, 0.54], [7.61, 9.71, 4.6], [2.28, 5.45, 10.43], [9.39, 9.89, 9.71], [2.97, 0.95, 3.9], [8.5, 5.64, 1.2], [5.66, 6.54, 8.02], [9.85, 4.97, 4.36], [9.47, 10.9, 3.24], [7.17, 7.25, 10.43], [4.07, 2.09, 0.07], [6.69, 6.71, 2.15], [6.94, 10.75, 9.09], [2.16, 4.03, 4.72], [0.22, 2.87, 6.11], [9.65, 5.67, 9.32], [3.69, 10.36, 1.7], [9.46, 7.78, 0.63], [10.26, 8.7, 2.83], [8.08, 1.34, 5.06], [6.7, 5.2, 4.71], [1.32, 9.92, 7.59], [6.99, 0.6, 2.77], [0.08, 7.77, 8.07], [0.58, 2.65, 3.08], [6.13, 7.85, 5.59]], "Si": [[2.67, 6.96, 10.76], [3.34, 6.63, 2.72], [7.83, 7.25, 0.97], [4.14, 7.03, 8.36], [5.8, 0.68, 8.3], [8.01, 0.18, 3.94], [5.93, 3.82, 8.51], [8.26, 10.0, 8.53], [2.5, 10.82, 2.69]]}}, "density": {"method": "The volume that VASP's r²SCAN+rVV10 gave after the learned potential's quench.", "known_error": "It was 4% from the measured density (root mean square) in 45 oxide glasses and dense films.", "g_per_cm3": 6.42}, "thermal_conductivity": {"method": "Calculated by the harmonic theory of Allen and Feldman, in r²SCAN+rVV10 without spin, by our plane-wave PAW DFT code. That relaxed the cell's atoms again at its volume, to 0.003 eV/Å, and found its force constants by perturbation theory, at 500 eV and Γ. They were interpolated to 4×4×4 wavevectors, with the long-ranged forces of the Born charges. A mode's diffusivity sums its couplings to the others by the heat flux, and we gave that sum's delta function a Gaussian's standard deviation of 1.3 meV, which is four spacings of the lower half of the modes. The modes have Bose–Einstein statistics, and the structure is frozen at every temperature. Anharmonicity, the long free paths of sound waves, any electrons' heat and a film's interfaces are left out.", "known_error": "It usually reads low, and it failed its check on films. For about 55 bulk oxide glasses at room temperature, it gave a median 0.8 of the measured value, and 0.65 to 1.1 for eight in ten. About a quarter of those were measured as diffusivities, which we multiplied by our own heat capacities. For 19 oxide and nitride films the median was 0.8 too, but that range was 0.5 to 1.6, and it predicted the changes between one laboratory's films no better than assuming none. In–Zn and In–Ga–Zn oxides read 0.45 to 0.75, and no oxide of Hf or Zr could be checked. Other temperatures are nearly unchecked, and the cold values can be much lower still, as Si₃N₄'s was at 100 K.", "at_300_k_w_per_m_k": 0.647, "along_x_y_and_z_at_300_k_w_per_m_k": [0.541, 0.733, 0.668], "by_temperature_w_per_m_k": {"100 K": 0.296, "150 K": 0.419, "200 K": 0.517, "250 K": 0.592, "300 K": 0.647, "400 K": 0.721, "500 K": 0.763, "600 K": 0.789}}, "dielectric_response": {"method": "Perturbation theory in r²SCAN+rVV10 by our DFT code, on a shifted 2×2×2 mesh, with the ions' part from the harmonic modes at Γ. One soft mode can dominate that part in a cell.", "known_error": "These weren't themselves checked against measurements. In 356 oxide cells both constants were a median 2% above those of a method in VASP, whose static constant erred by about 25% against measured oxides. That one was 1.6 to 1.8 times too high for five of nine films with much La or Zr, and only 0.4 to 0.6 of the four highest measured constants, those of Nb₂O₅, SrTa₂O₆, LaLuO₃ and a bismuth borate.", "electronic_dielectric_constant": 3.39, "static_dielectric_constant": 10.5, "mean_born_charges_e": {"Al": 2.89, "Hf": 4.58, "O": -2.09, "Si": 3.45}}, "run_times": ["r²SCAN+rVV10 relaxation, perturbation theory with a field and Allen–Feldman sums in our DFT code (102 atoms): 705 s on 16 vCPUs (AMD EPYC)."]}